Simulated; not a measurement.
{"material": "amorphous SiO₂/largely crystalline HfO₂ with an oxide layer of 75% Zr and 25% Ti", "family": "dipole layers between amorphous silica and largely crystalline hafnia", "design": {"dopant": "Zr", "codopant": "Ti", "share": 25}, "added_cations_1e14_per_cm2": {"Ti": 1.81, "Zr": 5.44}, "method": "Learned potentials made this structure. NEP89 quenched the two films, and PET-MAD relaxed them, and then, with every mass set to 25 u, melted the middle of the stack at 5000 K, held it at 3200 K for 4.5 ps, cooled it to 1400 K in 9 ps and then to 100 K, and relaxed it. r²SCAN at 500 eV (PAW, Γ point, dipole correction) then relaxed it for up to 12 steps, towards 0.12 eV/Å. Atoms tagged 0 stayed where the potentials put them, and those tagged 2 moved as one body. The undoped stacks' and crystalline oxides' values were calculated beforehand in the DFT code, with the same PAW files. A threshold shift is the vacuum step of a blank, which is the same stack with a layer of HfO₂, less this stack's.", "check_against_measurements": "This method missed its check: for six elements, differences between mean shifts were 0.32 V off, where 0.25 was allowed and predicting no change gives 0.44. That supports a large change's direction, and not its size. The other quantities are unchecked. Measured with Ti alone, in other stacks: about +0.25 V for 1 nm of its oxide (Maeng et al., Applied Physics Letters 96, 082905, 2010). No measured shift was compared for Zr.", "limits": "There is no silicon channel, gate metal or fixed charge, and the layer was put at the interface by hand. The potentials have no explicit long-range electrostatics. PET-MAD's energies favour large dipoles more than r²SCAN's do, so it probably exaggerates differences between layers. The slab's free faces can set its gap. The melt's height is fixed by an assumed volume for each oxide, which the added thickness mostly repeats.", "note": "This is one small glass. Its step scatters from glass to glass by 0.6 to 1.2 V, depending on the layer, so only the mean of many is a prediction. A state's shares are as the DFT code divides it among the atoms, and another division would give other shares.", "zero_of_the_shifts": "The blank only adds HfO₂ to HfO₂, which should shift nothing, yet its vacuum step lies 0.26 ± 0.05 V from that of the stack with no layer, for an unknown cause. So the zero of these shifts is unsure by about that much, and those from the blank were mostly more negative than the measured ones. This layer's mean shift is negative from the blank and positive from the stack with no layer, so the calculation doesn't show which way it moves a threshold.", "threshold_shift_of_all_cells_V": {"mean": -0.047, "standard_error": 0.061, "cells": 127, "mean_from_the_stack_with_no_layer": 0.218}, "r2SCAN": {"vacuum_step_hafnia_less_silica_eV": -1.5, "slab_gap_eV": 3.394, "highest_filled_state_shares": {"O": 0.96, "Si": 0.0, "Hf": 0.04, "Zr": 0.0, "Ti": 0.0}, "lowest_empty_state_shares": {"O": 0.2, "Si": 0.01, "Hf": 0.0, "Zr": 0.01, "Ti": 0.77}, "threshold_shift_V": 0.524, "largest_force_left_eV_per_angstrom": 0.334, "dopants": {"Ti": {"effective_coordination_number": 4.06, "oxygen_bond_angstrom": 1.858, "share_of_its_oxygens_on_Si": 0.62, "share_of_its_oxygens_on_Hf": 0.25}, "Zr": {"effective_coordination_number": 5.9, "oxygen_bond_angstrom": 2.108, "share_of_its_oxygens_on_Si": 0.28, "share_of_its_oxygens_on_Hf": 0.66}}, "Si_O_Si_bridges": 41, "oxygens_on_one_Si": 14, "O_O_bonds": 0}, "structure_from_the_learned_potentials": {"cell_angstrom": [10.5, 10.5, 29.0], "elements": "O O O O O O Si O Si Si Si O O O O O Si Si Si O O O O O O Si Si Si O O O Si O O O O Si O O O O Si O O O O Si Si O O Si Si O O Si O O O O O Si Si Si Si O O O Si O O O Si O O Hf O O Hf O Hf O O O Hf O Hf O O O O Hf O Hf Hf Hf Hf O O O O O O Hf O O O Hf O Hf O O O O Hf O O Hf Hf O O O Hf O O Hf O Hf O O O Hf Hf O O O Hf Hf O O O O Hf O O O Zr Zr O Zr O O O O O O Zr O O Zr O O O Zr O O O Ti Ti", "tags": "101110011011010001010010011000100001011110010000100011110011111001010101211122122221221112212111211211222111121122221212211221122111221221112221111111111111111111111111", "positions_angstrom": [[9.982, 2.126, 11.623], [5.072, 6.774, 6.406], [5.129, 6.617, 9.971], [8.187, 4.112, 11.682], [1.153, 7.999, 11.954], [7.881, 7.636, 6.069], [1.552, 8.604, 6.411], [7.244, 8.054, 10.723], [4.005, 5.483, 9.795], [4.148, 9.952, 6.244], [7.296, 9.65, 10.826], [2.927, 6.03, 10.88], [2.979, 3.093, 6.313], [1.89, 5.055, 15.064], [3.766, 5.393, 8.136], [9.77, 1.144, 8.5], [4.413, 2.364, 6.545], [5.993, 5.208, 13.953], [8.202, 1.289, 8.904], [4.343, 4.024, 10.43], [1.189, 4.68, 7.895], [5.832, 3.13, 6.237], [2.643, 3.039, 12.354], [2.469, 7.542, 7.276], [9.342, 5.638, 5.348], [1.474, 6.528, 11.346], [4.232, 10.335, 11.431], [9.357, 4.074, 5.794], [6.7, 7.83, 8.26], [0.802, 9.751, 7.275], [0.836, 6.687, 9.857], [0.252, 5.694, 8.756], [4.373, 0.968, 5.696], [9.897, 6.681, 7.755], [2.63, 5.498, 5.813], [7.503, 5.709, 9.65], [3.447, 0.871, 8.698], [5.792, 10.072, 11.229], [0.798, 9.901, 9.939], [7.81, 2.253, 10.109], [9.047, 6.406, 11.737], [7.42, 2.819, 6.516], [1.883, 1.278, 8.514], [4.041, 0.016, 13.063], [0.444, 3.66, 5.706], [4.423, 2.023, 8.133], [1.805, 4.212, 6.438], [0.62, 0.262, 8.514], [5.303, 5.358, 15.399], [3.784, 10.035, 7.836], [9.432, 7.019, 6.215], [6.34, 7.835, 6.683], [3.182, 9.135, 11.065], [9.848, 4.718, 9.696], [6.623, 7.049, 9.65], [1.026, 5.491, 12.514], [8.34, 2.939, 5.108], [7.462, 1.465, 7.45], [6.522, 6.613, 13.283], [3.739, 0.892, 10.292], [4.194, 3.445, 11.966], [8.662, 5.24, 10.652], [0.653, 5.042, 14.035], [3.541, 6.37, 6.861], [8.438, 3.956, 7.192], [7.728, 10.313, 9.42], [2.795, 9.296, 5.538], [8.419, 2.515, 11.6], [5.598, 9.187, 6.118], [8.365, 10.025, 11.975], [0.24, 7.899, 5.672], [1.58, 9.425, 11.292], [7.849, 3.16, 21.874], [3.612, 8.708, 15.548], [0.658, 7.285, 18.981], [6.478, 5.818, 18.534], [7.848, 10.162, 21.874], [4.01, 1.407, 22.371], [9.522, 0.958, 14.284], [1.345, 6.656, 23.466], [7.892, 1.409, 23.831], [10.377, 6.658, 22.072], [10.376, 3.158, 22.074], [5.668, 3.268, 19.752], [2.64, 4.906, 23.842], [1.345, 3.156, 23.466], [1.951, 8.758, 18.891], [5.711, 8.518, 17.551], [4.672, 2.949, 18.138], [7.892, 4.908, 23.829], [6.599, 3.155, 23.46], [4.681, 8.336, 20.214], [9.262, 4.907, 22.358], [8.858, 1.902, 18.583], [3.543, 8.824, 17.496], [5.902, 6.572, 16.839], [0.199, 1.406, 23.887], [1.634, 5.454, 19.039], [9.318, 2.186, 16.57], [5.453, 1.405, 23.892], [7.579, 4.671, 14.235], [4.123, 1.203, 15.445], [1.345, 10.155, 23.467], [0.198, 4.908, 23.888], [2.599, 6.66, 21.885], [4.82, 5.01, 20.366], [8.454, 2.788, 14.765], [7.443, 3.129, 19.048], [6.067, 6.839, 20.162], [10.375, 10.156, 22.075], [9.53, 7.796, 17.904], [8.847, 8.156, 13.942], [5.123, 10.156, 22.079], [6.599, 6.655, 23.46], [2.64, 1.41, 23.843], [5.452, 8.405, 23.891], [3.46, 1.625, 17.309], [9.262, 1.407, 22.359], [7.352, 0.261, 18.514], [2.597, 3.161, 21.883], [7.85, 6.66, 21.873], [2.365, 5.374, 16.981], [1.061, 6.873, 16.908], [2.64, 8.409, 23.84], [4.012, 8.406, 22.369], [3.83, 6.663, 17.421], [7.807, 8.897, 17.705], [5.452, 4.906, 23.891], [7.891, 8.408, 23.828], [1.49, 1.397, 14.813], [0.679, 10.361, 19.905], [1.524, 3.369, 19.475], [0.198, 8.405, 23.888], [5.123, 3.156, 22.079], [4.892, 4.533, 12.993], [6.599, 10.155, 23.461], [9.263, 8.406, 22.358], [7.676, 7.306, 16.279], [5.171, 1.412, 20.411], [4.349, 0.038, 18.307], [5.124, 6.655, 22.077], [4.01, 4.906, 22.37], [2.597, 10.162, 21.884], [1.996, 1.417, 19.471], [1.441, 0.016, 12.511], [5.787, 10.123, 19.734], [9.944, 7.774, 15.802], [7.664, 2.016, 12.957], [2.677, 10.168, 14.619], [10.422, 3.578, 13.972], [2.169, 3.336, 17.522], [2.203, 0.013, 16.825], [10.272, 8.496, 20.317], [0.755, 9.194, 15.147], [6.666, 2.363, 15.349], [5.644, 1.321, 13.991], [9.628, 1.157, 20.331], [7.253, 8.396, 19.683], [1.001, 2.025, 12.914], [9.948, 6.024, 14.598], [8.896, 9.667, 16.09], [10.211, 3.377, 19.07], [0.093, 0.48, 16.127], [10.262, 0.182, 18.149], [6.724, 10.153, 14.223], [5.119, 2.165, 12.237], [8.344, 6.474, 13.394], [8.413, 9.992, 13.805]]}, "structure_after_r2SCAN": {"cell_angstrom": [10.5, 10.5, 29.0], "elements": "O O O O O O Si O Si Si Si O O O O O Si Si Si O O O O O O Si Si Si O O O Si O O O O Si O O O O Si O O O O Si Si O O Si Si O O Si O O O O O Si Si Si Si O O O Si O O O Si O O Hf O O Hf O Hf O O O Hf O Hf O O O O Hf O Hf Hf Hf Hf O O O O O O Hf O O O Hf O Hf O O O O Hf O O Hf Hf O O O Hf O O Hf O Hf O O O Hf Hf O O O Hf Hf O O O O Hf O O O Zr Zr O Zr O O O O O O Zr O O Zr O O O Zr O O O Ti Ti", "tags": "101110011011010001010010011000100001011110010000100011110011111001010101211122122221221112212111211211222111121122221212211221122111221221112221111111111111111111111111", "positions_angstrom": [[10.028, 2.208, 11.493], [5.072, 6.774, 6.406], [5.16, 6.659, 9.97], [8.205, 4.118, 11.682], [1.19, 8.097, 11.915], [7.881, 7.636, 6.069], [1.552, 8.604, 6.411], [7.299, 8.068, 10.723], [4.033, 5.537, 9.767], [4.148, 9.952, 6.244], [7.346, 9.669, 10.766], [2.949, 6.11, 10.82], [2.979, 3.093, 6.313], [1.987, 5.421, 15.0], [3.766, 5.393, 8.136], [9.77, 1.144, 8.5], [4.413, 2.364, 6.545], [5.944, 5.449, 13.857], [8.202, 1.289, 8.904], [4.38, 4.076, 10.359], [1.189, 4.68, 7.895], [5.832, 3.13, 6.237], [2.702, 3.191, 12.281], [2.469, 7.542, 7.276], [9.342, 5.638, 5.348], [1.511, 6.636, 11.288], [4.291, 10.344, 11.369], [9.357, 4.074, 5.794], [6.7, 7.83, 8.26], [0.802, 9.751, 7.275], [0.825, 6.737, 9.822], [0.252, 5.694, 8.756], [4.373, 0.968, 5.696], [9.897, 6.681, 7.755], [2.63, 5.498, 5.813], [7.536, 5.728, 9.68], [3.447, 0.871, 8.698], [5.844, 10.108, 11.122], [0.803, 9.915, 9.927], [7.772, 2.264, 10.077], [9.041, 6.427, 11.797], [7.42, 2.819, 6.516], [1.883, 1.278, 8.514], [4.188, 0.073, 12.981], [0.444, 3.66, 5.706], [4.423, 2.023, 8.133], [1.805, 4.212, 6.438], [0.62, 0.262, 8.514], [5.126, 5.679, 15.246], [3.784, 10.035, 7.836], [9.432, 7.019, 6.215], [6.34, 7.835, 6.683], [3.229, 9.161, 11.009], [9.874, 4.74, 9.74], [6.658, 7.066, 9.653], [1.074, 5.626, 12.466], [8.34, 2.939, 5.108], [7.462, 1.465, 7.45], [6.522, 6.912, 13.356], [3.763, 0.93, 10.285], [4.251, 3.576, 11.908], [8.689, 5.273, 10.693], [0.735, 5.25, 14.003], [3.541, 6.37, 6.861], [8.438, 3.956, 7.192], [7.756, 10.292, 9.346], [2.795, 9.296, 5.538], [8.458, 2.538, 11.517], [5.598, 9.187, 6.118], [8.423, 10.138, 11.864], [0.24, 7.899, 5.672], [1.637, 9.512, 11.262], [8.417, 3.927, 21.448], [3.879, 8.974, 15.498], [0.849, 7.696, 18.885], [6.556, 6.172, 18.0], [8.416, 10.928, 21.449], [4.578, 2.174, 21.945], [9.691, 1.18, 14.089], [1.913, 7.423, 23.04], [8.46, 2.176, 23.406], [10.945, 7.425, 21.647], [10.944, 3.924, 21.649], [5.77, 4.021, 19.125], [3.208, 5.673, 23.417], [1.913, 3.923, 23.041], [2.139, 9.185, 18.736], [5.958, 8.843, 17.431], [4.716, 3.655, 17.557], [8.46, 5.675, 23.404], [7.168, 3.922, 23.035], [4.68, 9.209, 19.749], [9.83, 5.674, 21.933], [9.086, 2.442, 18.247], [3.749, 9.338, 17.441], [6.034, 7.074, 16.362], [0.767, 2.173, 23.461], [1.772, 5.826, 19.029], [9.478, 2.493, 16.28], [6.021, 2.172, 23.466], [7.513, 4.896, 14.177], [4.181, 1.489, 15.241], [1.914, 10.922, 23.041], [0.766, 5.674, 23.463], [3.167, 7.426, 21.459], [4.947, 5.72, 19.917], [8.513, 3.028, 14.568], [7.53, 3.483, 18.642], [5.763, 7.506, 19.339], [10.943, 10.923, 21.65], [9.689, 8.053, 17.77], [9.073, 8.4, 13.785], [5.691, 10.923, 21.654], [7.167, 7.422, 23.034], [3.208, 2.176, 23.418], [6.02, 9.172, 23.466], [3.486, 2.136, 17.102], [9.83, 2.174, 21.933], [7.663, 0.69, 18.241], [3.165, 3.928, 21.458], [8.418, 7.427, 21.448], [2.658, 5.776, 16.87], [1.316, 7.244, 16.868], [3.208, 9.175, 23.415], [4.58, 9.173, 21.944], [4.094, 7.152, 17.575], [8.051, 9.258, 17.608], [6.02, 5.673, 23.466], [8.46, 9.174, 23.403], [1.646, 1.641, 14.673], [1.073, 10.906, 19.523], [1.35, 3.798, 19.221], [0.766, 9.172, 23.463], [5.691, 3.923, 21.654], [4.933, 4.766, 12.828], [7.167, 10.922, 23.035], [9.831, 9.173, 21.933], [7.894, 7.648, 16.015], [5.302, 2.184, 19.9], [4.671, 0.619, 17.887], [5.692, 7.422, 21.652], [4.578, 5.673, 21.945], [3.165, 10.929, 21.459], [2.347, 1.945, 18.938], [1.559, 0.164, 12.423], [6.03, 10.844, 19.395], [10.133, 8.013, 15.691], [7.728, 2.02, 12.879], [2.839, 10.374, 14.534], [10.532, 3.779, 13.889], [2.174, 3.845, 17.301], [2.373, 0.322, 16.682], [10.425, 9.213, 19.925], [0.952, 9.425, 15.032], [6.803, 2.494, 15.258], [5.755, 1.435, 13.925], [10.383, 2.128, 19.902], [7.283, 8.883, 19.496], [1.05, 2.182, 12.795], [10.001, 6.207, 14.573], [9.094, 9.92, 15.908], [10.161, 4.148, 18.425], [0.239, 0.744, 15.916], [10.404, 0.61, 17.926], [6.846, 10.246, 14.184], [5.203, 2.336, 12.226], [8.369, 6.75, 13.432], [8.528, 10.218, 13.698]]}, "run_times": ["melt and quench of 2 cells with the learned potential PET-MAD, 64 runs (168 atoms): 2,771 to 4,837 s each on 4 vCPUs (AMD EPYC, Intel Xeon).", "r²SCAN relaxation, 128 runs (168 atoms): 106 to 725 s each on 16 vCPUs (AMD EPYC, Intel Xeon).", "HSE06 single point, 4 runs (168 atoms): 511 to 561 s each on 16 vCPUs (AMD EPYC)."]}